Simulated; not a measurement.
{"formula": "Ra2MgMoO6", "space_group": "Fm-3m", "property": "refractive index and optical absorption", "method": {"name": "r²SCAN by independent particles, moved to HSE06's gap, without excitons, local fields, phonons or spin–orbit coupling", "program": "dft", "known_error": "In our tests on 54 crystals with direct gaps over 1.2 eV, it missed the refractive index measured below the gap by 3% on average, while Abbe numbers were about a quarter too high, and absorption near the edge was often only half the measured."}, "notes": ["The onsets share the error of HSE06's gap. In our tests on 25 oxides of early transition metals to which it gave 2 to 4 eV, HSE06 missed the measured gap, mostly an edge of absorption, by 0.4 eV on average, and was usually too wide.", "The remaining notes are on the crystal's structure and ground state.", "Nearly all the compounds of Ra from which the hull is built are copies of like elements' compounds, so a missing competing phase is likelier than usual.", "The gap in r²SCAN is typically 20 to 30% too narrow, by our tests."], "structure": {"cell": {"a": 8.227}, "sites": [["Ra", "8c", 0.25, 0.25, 0.25], ["Mg", "4a", 0, 0, 0], ["Mo", "4b", 0.5, 0.5, 0.5], ["O", "24e", 0.2643, 0, 0]], "relaxed_in": "r²SCAN", "starting_structure": "a guess, made by putting other elements into another crystal's structure, with its cell estimated from like compounds, by learned potentials and a fit to DFT's volumes"}, "values": {"refractive_index_at_long_wavelengths": 2.21, "electronic_permittivity": 4.87, "refractive_index_at_589_nm": 2.3, "abbe_number": 17, "onset_of_direct_absorption_at_1_per_μm_eV": 3.78, "onset_above_band_gap_eV": 0.28, "onset_of_direct_absorption_at_10_per_μm_eV": 3.99, "direct_absorption_at_589_nm_per_μm": 0, "efficiency_of_an_ideal_solar_cell_0.5_μm_thick_by_direct_absorption_percent": 0.5}, "ground_state": {"method": "r²SCAN", "program": "dft", "energy_above_hull_meV_per_atom": 0, "magnetic_order": "none"}, "notes_on_the_results": {"notes": ["Every transition is moved up by 0.96 eV, which makes the least direct gap 3.51 eV, as in HSE06. That is also its band gap, to within 0.02 eV.", "The transition across r²SCAN's least direct gap, at X, is forbidden or nearly so: its Kane energy 2|p|²/m is under 0.01 eV. The first transition at that point whose mean Kane energy is 1 eV or more lies 0.73 eV higher.", "Up to 11 eV, the mean ε₂, smoothed by 0.1 eV, has peaks of 9.3 at 5.1 eV, 0.55 at 6.8 eV, 4.8 at 8.8 eV and 5.9 at 9.7 eV.", "Spin–orbit coupling, which is left out, narrows the band gap by 0.07 eV, but hardly changes the least direct one."]}, "run_times": {"this_property": ["HSE06 single point (10 atoms, 4×4×4 k-mesh): 8 s on 16 vCPUs (Intel Xeon).", "r²SCAN single point with independent-particle optics, 2 runs (10 atoms, 5×5×5 k-mesh): 6 s (1 k-point for the optics, 32 empty bands) and 37 s (46 empty bands, k·p interpolation between the k-points) on 4 vCPUs (AMD EPYC).", "Together these used 5.0 vCPU-minutes."]}}